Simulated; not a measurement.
{"formula": "ZrCoBi", "space_group": "F-43m", "property": "doping limits", "method": {"name": "r²SCAN supercells of the charged native defects, at one k-point, corrected for their size, and set against HSE06's band edges", "program": "VASP 6.6.1, with our DFT code for the band edges and the permittivity, and pydefect 0.10.1 for the correction", "known_error": "Where two crystals' limits differed by 0.75 eV or more, the one with the lower value had reached the higher measured carrier density in 26 of 26 p-type pairs, mostly against three oxides, and 36 of 47 n-type ones, and in wide gaps the limits can be too hopeful by 0.7 eV or more."}, "notes": ["A limit is the Fermi level at which the first of these native defects costs nothing, and says nothing of whether a dopant dissolves or is shallow."], "caution": "The crystal's structure or ground state is in some doubt; see the notes after the results.", "values": {"host_band_gap_eV": 1.31, "p_type_limit_above_valence_band_eV": -0.02, "n_type_limit_below_conduction_band_eV": -0.33, "growth_for_these_limits": "the best for each doping"}, "structure": {"cell": {"a": 6.184}, "sites": [["Zr", "4a", 0, 0, 0], ["Co", "4c", 0.25, 0.25, 0.25], ["Bi", "4b", 0.5, 0.5, 0.5]], "relaxed_in": "r²SCAN", "starting_structure": "a calculated one from the Materials Project"}, "ground_state": {"method": "r²SCAN", "program": "our DFT code", "energy_above_hull_meV_per_atom": 0, "magnetic_order": "none"}, "notes_on_the_results": {"notes": ["The limits are from vacancies of Zr, Co and Bi; interstitial Zr, Co and Bi; the antisites Zr on Co, Zr on Bi, Co on Zr, Co on Bi, Bi on Zr and Bi on Co. Net charges are in brackets, with any spin. The elements' usual charges are no guide here, so each is taken with its electrons paired at growing charges of both signs, up to one that is too great for it, and beyond 4 only as far as its ions' full charges lead. Unpaired electrons are tried where one of those states has a level for them. A listed state needn't be the defect's stable one anywhere in the gap, and at a high charge may include carriers that the host traps beside it. High spins are tried on an added Co atom, but seldom on those around a defect. A defect that rebuilds its bonds in a way that wasn't calculated may cost less, which would make a limit too hopeful. The supercell has 48 atoms, and its images lie 10.7 Å apart. There, at one mean-value k-point, away from Γ, VASP relaxed 204 defect structures with PBEsol, and then, with r²SCAN, each defect's best at each charge that it held. A relaxation stops, often at its first step in the second functional, once it is predicted to gain under 4 meV more in the first or 8 meV in the second, and that gain is counted. One that runs out of steps may have up to 50 meV left. The size correction (after Kumagai and Oba) uses a static permittivity of 28.", "Aligned by the mean electrostatic potential, HSE06's valence-band top lies 0.26 eV below r²SCAN's, and its conduction-band bottom 0.08 eV below r²SCAN's, whose gap is 1.13 eV with the supercell's settings. These values leave out spin–orbit coupling, which narrows the ground state's gap by 0.03 eV. HSE06 may make the gap of a non-magnetic compound of Co far too wide, as it does that of pyrite, FeS₂, by over 1 eV, and the limits then too deep. The chemical potentials are bounded by the crystal's competing phases, calculated in our DFT code with r²SCAN at 0 K. Any lower form of its own formula is ignored.", "p-type limit: −0.02 eV, counted from the valence-band top into the gap, and so inside the band. Only with the Fermi level there would the Co vacancy (4+, spin 3/2) cost nothing. By HSE06's edges that is too near the edge to tell whether p-type doping is hindered. This is in the growth that favours p-type doping most, with chemical potentials, counted from the elements at 0 K, of −0.94 eV for Zr, 0.00 eV for Co and −0.32 eV for Bi, in equilibrium with elemental Co and solid Zr₆Co₂₃ from the Materials Project.", "In that growth, with the Fermi level at the valence-band top, the formation energies, in the order in which the donors would pin it, are 0.07 eV for the Co vacancy (4+, spin 3/2), 0.36 eV for interstitial Co (3+), 0.17 eV for the Co vacancy (+), 0.69 eV for interstitial Zr (4+), 0.37 eV for the Co vacancy (2+, spin 1/2), 0.59 eV for the Co vacancy (3+, spin 1), 0.66 eV for interstitial Co (2+, spin 1/2), 1.39 eV for interstitial Zr (3+, spin 1/2), 1.48 eV for Co on Zr (3+, spin 1), 2.57 eV for Bi on Co (5+, spin 1/2), 2.20 eV for Co on Bi (4+), 0.61 eV for interstitial Co (+, spin 1), 1.64 eV for Co on Bi (2+, spin 1), 3.32 eV for Bi on Co (4+, spin 1), 1.81 eV for Co on Zr (2+, spin 5/2), 2.78 eV for Zr on Bi (3+, spin 1), 2.79 eV for Bi on Zr (3+), 2.13 eV for Zr on Bi (2+, spin 3/2), 2.25 eV for interstitial Zr (2+, spin 1), 2.40 eV for the Zr vacancy (2+), 5.10 eV for Zr on Co (4+, spin 1/2), 2.62 eV for Bi on Zr (2+, spin 3/2), 4.01 eV for interstitial Bi (3+), 4.17 eV for Bi on Co (3+, spin 1/2), 4.79 eV for Zr on Co (3+), 2.17 eV for Co on Zr (+, spin 2), 2.18 eV for Bi on Zr (+), 2.19 eV for Co on Bi (+, spin 3/2), 5.05 eV for Bi on Co (2+), 5.16 eV for Zr on Co (2+, spin 1/2), 2.78 eV for Zr on Bi (+, spin 1), 2.85 eV for the Zr vacancy (+, spin 1/2), 4.22 eV for the Bi vacancy (+), 5.52 eV for Zr on Co (+, spin 1) and 6.33 eV for interstitial Bi (+). Where a defect costs more at a greater charge, by these energies it never takes that charge with the Fermi level in the gap. Around the Co vacancy (4+, spin 3/2), its 4 nearest Zr (at first 2.68 Å away) move by under 0.05 Å on average, and its 4 nearest Bi (at first 2.68 Å away) move by under 0.05 Å on average.", "n-type limit: −0.33 eV, counted from the conduction-band bottom into the gap, and so inside the band. Only with the Fermi level there would the Zr vacancy (4−) and Co on Bi (4−, spin 1) cost nothing. This is in the growth that favours n-type doping most, with chemical potentials, counted from the elements at 0 K, of −0.39 eV for Zr, −0.25 eV for Co and −0.62 eV for Bi, in equilibrium with solid Zr₅CoBi₃ (structure by analogy). The limit depends on how stable solid Zr₅CoBi₃ really is, for which only a predicted structure was used.", "In that growth, with the Fermi level at the conduction-band bottom, the formation energies, in the order in which the acceptors would pin it, are 1.32 eV for the Zr vacancy (4−), 1.32 eV for Co on Bi (4−, spin 1), 1.14 eV for Co on Bi (3−, spin 3/2), 1.49 eV for the Zr vacancy (3−, spin 1/2), 3.34 eV for the Bi vacancy (4−, spin 1/2), 1.71 eV for Co on Bi (2−, spin 2), 1.81 eV for the Zr vacancy (2−, spin 1), 2.79 eV for Co on Zr (3−, spin 1), 3.38 eV for the Bi vacancy (3−, spin 1), 5.02 eV for Zr on Co (4−, spin 1/2), 2.57 eV for Co on Zr (2−, spin 3/2), 1.32 eV for Zr on Bi (−), 4.62 eV for Zr on Co (3−, spin 1), 3.61 eV for the Bi vacancy (2−, spin 3/2), 2.10 eV for the Zr vacancy (−, spin 3/2), 2.18 eV for Co on Bi (−, spin 5/2), 4.49 eV for Zr on Co (2−, spin 3/2), 2.86 eV for Co on Zr (−, spin 2), 2.89 eV for interstitial Co (−), 2.93 eV for Bi on Zr (−), 4.03 eV for the Bi vacancy (−, spin 1), 5.22 eV for Zr on Co (−, spin 1) and 8.42 eV for interstitial Bi (−). Where a defect costs more at a greater charge, by these energies it never takes that charge with the Fermi level in the gap. Around the Zr vacancy (4−), its 4 nearest Co (at first 2.68 Å away) move about 0.2 Å outwards, and its 6 nearest Bi (at first 3.09 Å away) move about 0.15 Å inwards.", "The Zr vacancy (4+), the Zr vacancy (3+), the Bi vacancy (3+), the Bi vacancy (2+), Zr on Bi (5+), Zr on Bi (4+), Co on Bi (6+), Co on Bi (3+), Co on Bi (5+) and Bi on Zr (4+) are left out, since each doesn't hold that charge here, and takes electrons from the valence band or from distant atoms. Interstitial Zr (+), interstitial Bi (2+), the Co vacancy (−), interstitial Zr (2−), interstitial Zr (−), interstitial Co (3−), interstitial Co (2−), interstitial Bi (3−), interstitial Bi (2−), Zr on Bi (3−), Zr on Bi (2−), Co on Zr (4−), Co on Bi (5−), Bi on Zr (3−), Bi on Zr (2−), Bi on Co (2−) and Bi on Co (−) are left out, since each doesn't hold that charge here, and gives electrons to the conduction band or to distant atoms. Whether a defect holds a charge was tested only in PBEsol or r²SCAN, so a state that is left out might be held with the Fermi level between r²SCAN's band edge and HSE06's. The p-type limit lies beyond r²SCAN's own band edge, so such a state could pin the Fermi level sooner. A hole or an electron in a wide orbital that is made of a band's own states is taken to move with that band's edge from r²SCAN to HSE06. The formation energies above include that change, which is 0.52 eV for the Zr vacancy (+, spin 1/2), 0.52 eV for the Co vacancy (3+, spin 1), 0.26 eV for the Co vacancy (2+, spin 1/2), −0.16 eV for interstitial Zr (2+, spin 1), −0.08 eV for interstitial Zr (3+, spin 1/2), 0.26 eV for interstitial Co (2+, spin 1/2), −0.16 eV for interstitial Bi (+), 0.26 eV for Zr on Co (4+, spin 1/2), 0.52 eV for Zr on Bi (+, spin 1), 1.03 eV for Zr on Bi (3+, spin 1), 0.26 eV for Zr on Bi (2+, spin 3/2), 0.26 eV for Co on Zr (+, spin 2), 0.52 eV for Bi on Zr (3+), 0.26 eV for Bi on Zr (2+, spin 3/2), −0.16 eV for Bi on Co (2+), −0.08 eV for Bi on Co (4+, spin 1), −0.08 eV for Bi on Co (3+, spin 1/2), −0.08 eV for Bi on Co (5+, spin 1/2), −0.08 eV for the Bi vacancy (3−, spin 1), −0.08 eV for Zr on Co (−, spin 1), −0.24 eV for Zr on Co (3−, spin 1), −0.16 eV for Zr on Co (2−, spin 3/2) and −0.24 eV for Zr on Co (4−, spin 1/2).", "The remaining notes are on the crystal's structure and ground state.", "Spin–orbit coupling narrows the gap in r²SCAN little, if at all. In our tests on such compounds of Pb, Bi or Po, that gap was typically 20 to 30% narrower than HSE06's, which may itself be too wide."]}, "run_times": {"this_property": ["Our DFT code, r²SCAN single point (3 atoms, 6×6×6 k-mesh): 4 s on 4 vCPUs (AMD EPYC).", "Our DFT code, HSE06 single point with band energies (3 atoms, 6×6×6 k-mesh, bands at 2 k-points): 18 s on 16 vCPUs (AMD EPYC).", "Our DFT code, r²SCAN single point with band energies (3 atoms, 7×7×7 k-mesh, bands at 4 k-points): 5 s on 4 vCPUs (AMD EPYC).", "Our DFT code, r²SCAN DFPT Γ-point phonons, permittivity and Born charges with their ground state (3 atoms, 6×6×6 k-mesh, further k-points of its own for the field's response): 10 s on 4 vCPUs (AMD EPYC).", "pydefect, finite-size charge corrections, 304 runs: 1 to 3 s each on 4 vCPUs, summing to 11 min.", "Its runs, timed or not, include those on the perfect crystal, and any on an element, but not those behind its hull of competing phases."]}}